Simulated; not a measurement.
{"formula": "HgVCl3", "space_group": "P-1", "property": "magnetic ground state among collinear orders", "method": {"name": "r²SCAN+U+rVV10 (U = 1 eV on V)", "program": "dft", "known_error": "On oxides and halides with a U in our tests, it told rightly whether a magnet has a net moment or is an antiferromagnet in 158 of 184, missed measured ordered moments by 0.3 μB on average, and gave an order to 10 of 11 that really have none. Its competing phases and elements may have used any of our builds. Put on one zero, their energies agreed within 0.13 meV per atom in nine of ten, but about one magnetic run in fifty ended in another state."}, "notes": ["The moments are spins alone, and a site's is that within a sphere whose radius is about 0.4 of its atom's shortest bond.", "The values with spin–orbit coupling rest on a further run, with no atom moved and the spins started along c. All the others leave it out.", "The polarisation is averaged over about 0.1 eV.", "Moments that are too large can reverse the polarisation's sign, as they do in iron.", "With a U, an order of the d orbitals can distort a crystal far more than it really does."], "caution": "Some of these results are doubtful; see the notes after them.", "structure": {"cell": {"a": 5.76, "b": 6.039, "c": 8.765, "alpha": 80.81, "beta": 75.48, "gamma": 62.71}, "sites": [["Hg", "2i", 0.2479, 0.0002, 0.0002], ["V", "2i", 0.3382, 0.3341, 0.4994], ["Cl", "2i", 0.0587, 0.663, 0.3348], ["Cl", "2i", 0.2925, 0.6272, 0.6759], ["Cl", "2i", 0.3797, 0.0178, 0.3496]], "relaxed_in": "r²SCAN+U+rVV10 (U = 1 eV on V)", "starting_structure": "a calculated one from the Alexandria database"}, "values": {"magnetic_order": "ferromagnetic", "kind_of_order_is_decided_in_this_method": false, "net_moment_μB_per_formula_unit": 2.3, "magnetisation_T": 0.21, "site_moments_μB": {"V": 1.97}, "spin_polarisation_at_fermi_level_percent": 90, "with_spin_orbit": {"sizes_of_spin_moments_μB": {"V": 1.93}, "net_spin_moment_μB_per_formula_unit": 2.2}, "without_it_on_the_same_k_points": {"sizes_of_spin_moments_μB": {"V": 1.93}, "net_spin_moment_μB_per_formula_unit": 2.2}, "list_of_orders": [{"order": "parallel spins", "energy_meV_per_magnetic_atom": 0}, {"order": "spins opposed in none of the V–V pairs at 3.26 Å, none at 3.48 Å, none at 3.62 Å and all at 8.43 Å", "energy_meV_per_magnetic_atom": 2.8}, {"order": "spins opposed in none of the V–V pairs at 3.26 Å, all at 3.48 Å, none at 3.62 Å and all at 8.43 Å", "energy_meV_per_magnetic_atom": 5.2}, {"order": "spins opposed in none of the V–V pairs at 3.26 Å, all at 3.48 Å, none at 3.62 Å and none at 8.43 Å", "energy_meV_per_magnetic_atom": 5.3}, {"order": "spins opposed in all of the V–V pairs at 3.26 Å, all at 3.48 Å, none at 3.62 Å and all at 8.43 Å", "energy_meV_per_magnetic_atom": 57}]}, "ground_state": {"method": "r²SCAN+U+rVV10", "program": "dft", "energy_above_hull_meV_per_atom": 89}, "notes_on_the_results": {"notes": ["By their coarse meshes of k-points, the list's energies can be several meV off.", "The crystal's relaxation moved far from the starting structure.", "The crystal's relaxation began in space group R-3 with 10 atoms in the primitive cell, and didn't keep that symmetry.", "The magnetic order is undecided, since the lowest states are too close to rank with confidence. The values are for one of them.", "This is the lowest state found from 23 collinear starts. The list's distances and energies, per V, are from rougher runs with fewer k-points, on the structure to which parallel spins first relaxed. The list leaves out further states, from +7.9 up.", "The electrons with a U may settle in several states, and this is the lowest that a search found in this cell. The orbitals with a U have less symmetry than the starting structure, and the atoms were free to follow. A run that starts from free atoms' orbitals, with high parallel spins, ends instead in another metallic state. That lies 38 meV per atom above the lowest state that a search of the orbitals finds, with both on a starting guess that a learned potential had relaxed and DFT hadn't.", "The crystal comes out as a metal with its U, which suits insulators: a U favours moments, and an order of charges or orbitals that would open a gap can be missed."]}}